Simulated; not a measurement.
{"material": "amorphous Si₆₉Al₁₃Mg₁₀B₈ oxynitride with 7% N", "family": "silicate glasses and oxynitrides", "design": {"base": "Si", "second": "Al", "second_percent": 13, "third": "B", "third_percent": 8, "fourth": "Mg", "fourth_percent": 10, "nitrogen": 7}, "nominal_atomic_percent": {"Al": 4.75, "B": 2.93, "Mg": 3.66, "N": 4.44, "O": 58.99, "Si": 25.23}, "method": "One cell of this glass, which learned potentials quenched from the melt and DFT then relaxed. One cell's values scatter about the glass's. Springs kept the hot anions from pairing. So fast a quench leaves more disorder than a real glass has, and the composition may really crystallise or unmix. VASP then calculated the cells in r²SCAN+rVV10 at one k-point, without spin. A cell counts as relaxed if no force is over 0.15 eV/Å. A learned potential proposes how the ions follow a strain or a field, and directions in which it slides are pinned. That can leave one cell's modulus a fifth too high. The moduli are Voigt's averages, an upper bound. Neighbours are counted within 1.32 times the cation's usual distance to its three nearest anions, and their means are over the cations. The mean bond length averages each kind of bond's median. The formation energy is from the elements' crystals and molecules, whose runs had their own cutoff and k-meshes, with no correction. The electrons' responses are plain r²SCAN's. The spectrum is of independent electrons on a finer mesh, with the empty bands raised by HSE06's shift. Tauc's line is fitted where α is 30,000 to 200,000 per cm, and no gap is given where it ends well below the cells' lowest transitions. The index is at 633 nm, from ε∞ in a finite field, with that spectrum's dispersion.", "check_against_measurements": {"summary": "Against measurements on dense films and bulk glasses of oxides and oxynitrides, this method's mean error, and its root-mean-square error in a change, were: density 1% low and 5% (45 cases); Young's modulus 18% low and 21% (29 cases); index 1% high and 3% (34 cases); dielectric constant κ 3% low and 37% (76 cases); Tauc gap 13% low and 23% (31 cases, and 1 with no value). Over amorphous materials of all sorts, they were 1% high and 2% for 50 bond lengths, and 1% high and 13% for 53 coordination numbers. No formation energy or thermal conductivity was compared.", "properties": {"density": {"bar": "met", "least_change_taken_as_resolved": "12%"}, "Young's modulus": {"bar": "missed, with an error in a change of 21% (23% among films), against a bar of 11% and 64% for predicting no change", "least_change_taken_as_resolved": "26%"}, "refractive index": {"bar": "missed, with an error in a change of 4.1% among films, against a bar of 3.5% and 19% for predicting no change", "least_change_taken_as_resolved": "7%"}, "dielectric constant κ": {"bar": "missed, with an error in a change of 37% (45% among films), against a bar of 15% and 90% for predicting no change", "least_change_taken_as_resolved": "57%"}, "Tauc gap": {"bar": "missed, with an error in a change of 23%, against a bar of 9% and 39% for predicting no change", "least_change_taken_as_resolved": "26%"}, "mean bond length": {"bar": "missed, with an error in a change of 2.7% among films, against a bar of 2% and 22% for predicting no change", "least_change_taken_as_resolved": "4%"}, "mean coordination number": {"bar": "missed, with an error in a change of 13% (15% among films), against a bar of 10% and 69% for predicting no change", "least_change_taken_as_resolved": "17%"}}}, "atoms_in_the_cell": {"Al": 5, "B": 3, "Mg": 4, "N": 4, "O": 60, "Si": 25}, "density_g_per_cm3": 2.359, "youngs_modulus_gpa": 74.987, "mean_coordination": 3.973, "mean_bond_length_angstrom": 1.678, "formation_energy_ev_per_atom": -2.848, "bulk_modulus_gpa": 48.82, "shear_modulus_gpa": 30.139, "failures": [], "structure_from_the_learned_potential": {"cubic_cell_side_angstrom": 11.188, "positions_angstrom": {"Al": [[10.607, 1.653, 9.225], [0.36, 2.346, 6.08], [4.092, 2.937, 0.051], [2.37, 7.092, 6.006], [7.554, 9.866, 5.26]], "B": [[3.732, 0.218, 10.857], [9.156, 6.946, 7.683], [7.219, 7.212, 6.052]], "Mg": [[4.725, 8.516, 5.647], [1.349, 1.259, 0.073], [11.088, 5.707, 5.804], [2.991, 0.9, 2.62]], "N": [[3.48, 3.611, 4.273], [3.296, 10.886, 0.899], [7.954, 7.587, 7.263], [9.757, 3.302, 8.791]], "O": [[5.275, 3.774, 10.416], [4.629, 10.253, 6.24], [2.813, 8.407, 4.951], [5.512, 5.768, 8.711], [2.1, 9.449, 2.644], [0.504, 5.13, 9.325], [9.516, 5.683, 7.244], [3.334, 1.557, 10.603], [0.546, 9.666, 7.907], [7.896, 3.696, 6.784], [10.089, 8.653, 2.56], [6.603, 8.234, 5.349], [7.512, 10.32, 6.916], [1.89, 3.031, 6.506], [8.944, 9.727, 0.466], [0.964, 0.531, 9.48], [4.863, 6.13, 0.167], [7.553, 2.143, 2.704], [9.853, 4.919, 11.098], [9.554, 0.656, 10.147], [3.315, 5.681, 2.337], [3.175, 7.978, 0.839], [7.398, 8.772, 2.34], [2.237, 5.724, 0.008], [2.929, 5.711, 8.734], [1.286, 7.65, 9.526], [6.993, 11.187, 4.29], [2.395, 0.198, 7.129], [8.443, 4.143, 4.225], [8.048, 4.544, 1.713], [5.807, 9.102, 0.222], [8.735, 9.53, 9.087], [8.761, 7.056, 0.929], [7.319, 5.513, 10.569], [11.124, 1.133, 7.368], [10.596, 7.042, 4.6], [0.344, 1.927, 4.415], [4.45, 10.789, 9.869], [10.5, 3.755, 6.195], [4.083, 4.483, 6.766], [6.17, 9.016, 8.8], [9.093, 9.27, 4.878], [0.956, 7.258, 6.966], [5.053, 1.567, 3.354], [10.059, 2.942, 2.458], [3.987, 7.05, 6.794], [0.25, 2.749, 10.547], [1.186, 1.491, 2.004], [3.51, 3.157, 1.639], [4.274, 1.637, 5.847], [1.958, 5.474, 5.46], [0.427, 9.521, 4.609], [7.049, 11.064, 10.255], [10.088, 7.571, 8.454], [2.73, 11.061, 4.534], [6.354, 11.167, 1.763], [7.027, 5.915, 5.611], [1.258, 3.96, 2.841], [6.084, 3.444, 4.955], [4.74, 9.219, 2.561]], "Si": [[3.433, 6.4, 0.875], [8.551, 3.423, 2.772], [10.319, 8.545, 4.192], [8.494, 5.53, 0.507], [4.207, 5.749, 7.767], [6.587, 0.905, 3.068], [3.358, 9.366, 1.632], [7.608, 9.161, 7.988], [2.804, 4.109, 5.798], [1.714, 6.093, 9.707], [0.376, 2.547, 2.939], [9.376, 4.028, 7.354], [1.958, 9.602, 4.228], [8.619, 10.587, 10.308], [3.573, 0.178, 6.012], [8.843, 8.545, 1.566], [0.398, 8.101, 8.228], [5.849, 9.995, 10.043], [2.866, 4.164, 2.769], [7.347, 4.335, 5.401], [6.125, 9.555, 1.747], [5.758, 5.309, 10.265], [1.039, 0.013, 7.962], [10.663, 4.073, 10.0], [4.783, 2.577, 4.638]]}}, "structure_relaxed_by_dft": {"cubic_cell_side_angstrom": 11.175, "positions_angstrom": {"Al": [[10.595, 1.654, 9.217], [0.362, 2.341, 6.079], [4.099, 2.945, 0.049], [2.362, 7.083, 5.999], [7.53, 9.859, 5.257]], "B": [[3.721, 0.217, 10.849], [9.135, 6.933, 7.681], [7.206, 7.196, 6.043]], "Mg": [[4.711, 8.49, 5.578], [1.361, 1.27, 0.072], [11.076, 5.691, 5.804], [3.0, 0.913, 2.618]], "N": [[3.468, 3.601, 4.272], [3.284, 10.873, 0.906], [7.936, 7.573, 7.257], [9.75, 3.299, 8.784]], "O": [[5.29, 3.775, 10.401], [4.628, 10.22, 6.202], [2.786, 8.401, 4.943], [5.527, 5.773, 8.689], [2.071, 9.423, 2.638], [0.542, 5.092, 9.292], [9.505, 5.674, 7.231], [3.337, 1.566, 10.596], [0.525, 9.652, 7.922], [7.887, 3.683, 6.768], [10.072, 8.667, 2.574], [6.596, 8.224, 5.334], [7.498, 10.313, 6.913], [1.889, 3.022, 6.521], [8.92, 9.722, 0.476], [0.974, 0.531, 9.476], [4.872, 6.132, 0.164], [7.54, 2.14, 2.689], [9.869, 4.95, 11.068], [9.544, 0.64, 10.122], [3.325, 5.698, 2.356], [3.165, 7.968, 0.827], [7.378, 8.763, 2.352], [2.256, 5.688, 0.011], [2.949, 5.744, 8.719], [1.274, 7.631, 9.546], [6.984, 11.172, 4.273], [2.392, 0.173, 7.116], [8.436, 4.138, 4.21], [8.046, 4.534, 1.689], [5.795, 9.077, 0.221], [8.704, 9.5, 9.086], [8.754, 7.056, 0.945], [7.331, 5.528, 10.542], [11.112, 1.13, 7.365], [10.611, 7.051, 4.614], [0.37, 1.939, 4.412], [4.422, 10.758, 9.857], [10.491, 3.747, 6.191], [4.086, 4.466, 6.766], [6.142, 8.993, 8.781], [9.071, 9.258, 4.896], [0.965, 7.25, 6.979], [5.036, 1.559, 3.34], [10.051, 2.93, 2.451], [3.998, 7.036, 6.749], [0.244, 2.74, 10.548], [1.203, 1.504, 1.999], [3.522, 3.177, 1.635], [4.269, 1.632, 5.841], [1.951, 5.463, 5.464], [0.411, 9.545, 4.622], [7.024, 11.045, 10.24], [10.069, 7.553, 8.457], [2.722, 11.054, 4.521], [6.327, 11.15, 1.749], [7.004, 5.901, 5.599], [1.256, 3.978, 2.829], [6.077, 3.43, 4.941], [4.715, 9.2, 2.568]], "Si": [[3.441, 6.392, 0.879], [8.544, 3.419, 2.756], [10.304, 8.551, 4.205], [8.501, 5.536, 0.497], [4.222, 5.751, 7.745], [6.57, 0.904, 3.051], [3.332, 9.353, 1.628], [7.582, 9.144, 7.976], [2.801, 4.097, 5.802], [1.728, 6.076, 9.701], [0.387, 2.556, 2.932], [9.362, 4.021, 7.346], [1.939, 9.601, 4.219], [8.596, 10.569, 10.296], [3.574, 0.169, 5.998], [8.826, 8.544, 1.579], [0.393, 8.083, 8.242], [5.824, 9.971, 10.025], [2.868, 4.175, 2.771], [7.337, 4.325, 5.387], [6.101, 9.535, 1.747], [5.77, 5.313, 10.245], [1.038, 0.006, 7.959], [10.662, 4.067, 9.985], [4.774, 2.57, 4.63]]}}, "run_times": ["melt and quench on the learned potential PET-MAD-S 1.6 (with VASP's single points, to correct its pressure), 6 runs (99 to 101 atoms): 6,330 to 10,276 s each on 4 vCPUs (AMD EPYC).", "r²SCAN+rVV10 relaxation in VASP, 6 runs (99 to 101 atoms): 267 to 481 s each on 16 vCPUs (AMD EPYC).", "r²SCAN response to a field in VASP, 4 runs (99 to 101 atoms): 1,280 to 1,515 s each on 16 vCPUs (AMD EPYC).", "r²SCAN response to a field in VASP (again, by damped steps, as the Born charges had missed their sum rule), 2 runs (99 to 101 atoms): 2,775 to 2,835 s each on 16 vCPUs (AMD EPYC).", "r²SCAN+rVV10 force constants in VASP, 4 runs (99 to 101 atoms): 654 to 792 s each on 16 vCPUs (AMD EPYC).", "r²SCAN+rVV10 elastic constants in VASP, 6 runs (99 to 101 atoms): 819 to 1,549 s each on 16 vCPUs (AMD EPYC).", "HSE06 levels in VASP, 4 runs (99 to 101 atoms): 111 to 176 s each on 16 vCPUs (AMD EPYC).", "r²SCAN optical spectrum in VASP, 4 runs (99 to 101 atoms): 425 to 658 s each on 16 vCPUs (AMD EPYC, Intel Xeon)."]}